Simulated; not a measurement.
{"formula": "C4H14Na2O9S4", "space_group": "Pc", "property": "band gap under pressure", "method": {"name": "r²SCAN+rVV10, from cells of slightly less and more volume with the shape and atoms relaxed, at 0 K", "program": "dft", "known_error": "In our tests of r²SCAN on nine mostly stiff crystals without moments, the gap's dE/d ln V was on average 1.0 eV from the measured one and its dE/dP 7 meV per GPa, though a soft crystal's error per GPa can be many times that."}, "notes": ["The remaining notes are on the crystal's structure and ground state.", "The gap in r²SCAN+rVV10 is typically 20 to 30% too narrow, by our tests."], "caution": "Some of these results are doubtful; see the notes after them.", "structure": {"cell": {"a": 11.183, "b": 10.583, "c": 5.689, "beta": 95.68}, "sites": [["Na", "2a", 0, 0.0927, 0], ["Na", "2a", 0.0301, 0.4079, 0.2372], ["H", "2a", 0.1666, 0.0958, 0.423], ["H", "2a", 0.1986, 0.0288, 0.7977], ["H", "2a", 0.2842, 0.2978, 0.2698], ["H", "2a", 0.2988, 0.4725, 0.9675], ["H", "2a", 0.3899, 0.3715, 0.8086], ["H", "2a", 0.4302, 0.3583, 0.2588], ["H", "2a", 0.5759, 0.4779, 0.7419], ["H", "2a", 0.644, 0.3924, 0.5825], ["H", "2a", 0.6354, 0.1191, 0.4075], ["H", "2a", 0.6497, 0.3116, 0.1391], ["H", "2a", 0.7312, 0.0359, 0.2295], ["H", "2a", 0.7359, 0.2204, 0.959], ["H", "2a", 0.8304, 0.5265, 0.9382], ["H", "2a", 0.8595, 0.4015, 0.8101], ["C", "2a", 0.3199, 0.3743, 0.9297], ["C", "2a", 0.3581, 0.3058, 0.1586], ["C", "2a", 0.667, 0.2153, 0.0823], ["C", "2a", 0.7058, 0.1292, 0.2885], ["O", "2a", 0.104, 0.2812, 0.9448], ["O", "2a", 0.1416, 0.4136, 0.6092], ["O", "2a", 0.135, 0.0323, 0.3095], ["O", "2a", 0.2246, 0.2009, 0.6423], ["O", "2a", 0.5863, 0.4612, 0.5771], ["O", "2a", 0.7923, 0.3056, 0.5726], ["O", "2a", 0.8766, 0.0937, 0.6319], ["O", "2a", 0.8917, 0.463, 0.9264], ["O", "2a", 0.9231, 0.2195, 0.2937], ["S", "2a", 0.1875, 0.3119, 0.77], ["S", "2a", 0.4076, 0.1425, 0.1304], ["S", "2a", 0.5351, 0.1565, 0.901], ["S", "2a", 0.8346, 0.1906, 0.4586]], "relaxed_in": "r²SCAN+rVV10", "starting_structure": "a measured one from the Crystallography Open Database"}, "values": {"gap_slope_with_pressure_meV_per_GPa": -43.5, "gap_slope_with_log_volume_eV": 0.9, "least_direct_gap_slope_with_log_volume_eV": 0.88, "hydrostatic_bulk_modulus_GPa": 20.8}, "ground_state": {"method": "r²SCAN+rVV10", "program": "dft", "energy_above_hull_meV_per_atom": 80, "band_gap_eV": 4.35, "magnetic_order": "none"}, "notes_on_the_results": {"notes": ["With 2% less and more volume (steps of 0.02 in ln V), and the shape and atoms relaxed, the pressure changes by +0.45 and −0.38 GPa, which is a bulk modulus of 20.8 GPa. Each 1% of volume changes a by 0.52%, b by 0.23% and c by 0.28%, and the angles too.", "The r²SCAN+rVV10 gap changes by −18 meV when squeezed and by +18 meV when stretched, so dE/d ln V is 0.90 eV and dE/dP is −43.5 meV per GPa.", "The least direct gap changes by −17 meV when squeezed and by +18 meV when stretched, so its dE/d ln V is 0.88 eV and its dE/dP is −42.4 meV per GPa.", "A slope of under 1 eV in the volume is within the method's error, so even its sign is unsure."]}, "run_times": {"this_property": ["r²SCAN+rVV10 relaxation in a fixed cell, 9 runs (66 atoms, 72 k-points): from 62 s (1 step) to 7.7 min (8 steps) on 16 vCPUs, summing to 26 min.", "r²SCAN+rVV10 single point with band energies, 3 runs (66 atoms, 16 k-points, bands at 76 k-points): 49 to 55 s each on 16 vCPUs (Intel Xeon), summing to 2.5 min.", "Together these used 7.7 vCPU-hours."]}}